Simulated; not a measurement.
{"formula": "HfTiO4", "space_group": "I-4m2", "property": "band gap", "method": {"name": "HSE06, without phonons or spin–orbit coupling, but for the values that name the coupling", "program": "dft", "known_error": "In our tests on 25 oxides of early transition metals to which it gave 2 to 4 eV, HSE06 missed the measured gap, mostly an edge of absorption, by 0.4 eV on average, and was usually too wide."}, "notes": ["The change that spin–orbit coupling makes to the gap is from HSE06 made self-consistent with it.", "Coordinates of k are in the reciprocal axes of the conventional cell."], "values": {"band_gap_eV": 3.77, "gap_type": "indirect", "valence_top_at": "zone-boundary point k = (0.5, 0.5, 0)", "conduction_bottom_at": "Γ", "least_direct_gap_eV": 4.06, "least_direct_gap_at": "zone-boundary point k = (0, 0, 1)", "band_gap_with_spin_orbit_eV": 3.77, "least_direct_gap_with_spin_orbit_eV": 4.04}, "measured": ["Measured on HfTiO4 (orthorhombic, Pbcn): optical gap 3.42 eV (film, annealed, indirect allowed transition, XPS Hf:Ti 0.38:0.62, optical absorption).", "Measured on HfTiO4 (orthorhombic, Pbcn): optical gap 3.42 eV (nanostructure, nanocrystalline sputtered film, allowed indirect transition, optical transmission)."], "structure": {"cell": {"a": 3.889, "c": 10.081}, "sites": [["Hf", "2a", 0, 0, 0], ["Ti", "2c", 0, 0.5, 0.25], ["O", "4e", 0, 0, 0.2131], ["O", "4f", 0, 0.5, 0.0546]], "relaxed_in": "r²SCAN", "starting_structure": "a calculated one from the Open Quantum Materials Database"}, "ground_state": {"method": "r²SCAN", "program": "dft", "energy_above_hull_meV_per_atom": 46, "band_gap_eV": 2.63, "band_gap_with_spin_orbit_eV": 2.63, "magnetic_order": "none"}, "notes_on_the_results": {"notes": ["The remaining notes are on the crystal's structure and ground state.", "Another structure of this formula, one from the Materials Project in space group P1, lies 17 meV per atom below the crystal."]}, "run_times": {"this_property": ["HSE06 single point with band energies, 2 runs (6 atoms): 6 s (75 k-points, bands at 2 k-points) and 7 s (147 k-points, bands at 5 k-points) on 16 vCPUs (AMD EPYC).", "HSE06+SOC single point with band energies (6 atoms, 75 k-points, bands at 2 k-points): 31 s on 16 vCPUs (AMD EPYC).", "Together these used 12 vCPU-minutes."]}}